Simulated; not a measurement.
{"formula": "Bi(IO3)3", "space_group": "P2_1/c", "property": "effective masses", "method": {"name": "r²SCAN without spin–orbit coupling or phonons, as the bare bands' conductivity masses, averaged over each edge's carriers at 300 K", "program": "The DFT code and BoltzTraP2 26.3.1"}, "notes": ["A carrier's mass is the harmonic mean over directions.", "The distance to the next band is the least at one k-point, among the states within 0.1 eV of the edge.", "Spin–orbit coupling on its heavy atoms can change the masses markedly.", "Coordinates of k are in the reciprocal axes of the conventional cell.", "The remaining notes are on the crystal's structure and ground state.", "With spin–orbit coupling a gap in r²SCAN is usually too narrow, so it needn't be nearer the real one than the gap without."], "caution": "Some of these results are doubtful; see the notes after them.", "structure": {"cell": {"a": 8.887, "b": 6.014, "c": 16.798, "beta": 114.71}, "sites": [["Bi", "4e", 0.1507, 0.2195, 0.1052], ["I", "4e", 0.071, 0.1845, 0.353], ["I", "4e", 0.3565, 0.6416, 0.5211], ["I", "4e", 0.4146, 0.5993, 0.8], ["O", "4e", 0.0611, 0.0539, 0.6991], ["O", "4e", 0.097, 0.6128, 0.6702], ["O", "4e", 0.1082, 0.1003, 0.4629], ["O", "4e", 0.1343, 0.608, 0.4912], ["O", "4e", 0.336, 0.5916, 0.8834], ["O", "4e", 0.3422, 0.1767, 0.2549], ["O", "4e", 0.357, 0.0791, 0.9455], ["O", "4e", 0.3717, 0.0076, 0.6362], ["O", "4e", 0.4028, 0.0255, 0.12]], "relaxed_in": "r²SCAN", "starting_structure": "a measured one from the Crystallography Open Database"}, "values": {"electron_mass_mₑ": 0.79, "electron_masses_by_direction_mₑ": {"along a": 0.45, "along b": 1.2, "normal to the ab plane": 1.3}, "electron_density_of_states_mass_mₑ": 0.84, "effective_density_of_conduction_states_at_300_K_per_cm3": 1.9e+19, "conduction_bottom_at": "zone-boundary point k = (0.5, 0, 0)", "distance_to_the_next_conduction_band_eV": 0.02, "hole_mass_mₑ": 3.4, "hole_masses_by_direction_mₑ": {"at 18° from the normal to the bc plane": 1.9, "at 18° from c": 4.4, "along b": 8.6}, "hole_density_of_states_mass_mₑ": 4.5, "effective_density_of_valence_states_at_300_K_per_cm3": 2.4e+20, "valence_top_at": "zone-boundary point k = (0.5, 0, 0)", "distance_to_the_next_valence_band_eV": 0.0}, "ground_state": {"method": "r²SCAN", "program": "dft", "energy_above_hull_meV_per_atom": 0, "magnetic_order": "none"}, "notes_on_the_results": {"notes": ["The remaining notes are on the crystal's structure and ground state.", "The ground state's band edges weren't searched for again with spin–orbit coupling, so its gap with that may be too wide.", "Without spin–orbit coupling, a wide gap in r²SCAN of an oxide of Bi is typically within about 10% of the measured edge of absorption."], "on_the_method": {"known_error": "We have no test on bands as narrow as its holes', whose masses depend strongly on the functional, and whose real carriers often hop as small polarons."}}, "run_times": {"this_property": ["r²SCAN single point with band energies, 7 runs (52 atoms, 12 k-points): from 8 s (bands at 1 k-point) to 3.1 min (bands at 320 k-points) on 16 vCPUs, summing to 11 min.", "BoltzTraP2, band interpolation and Boltzmann transport (52 atoms, 14 bands, 496 irreducible k-points): 16 s on 4 vCPUs (AMD EPYC).", "Together these used 2.9 vCPU-hours."]}}